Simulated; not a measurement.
{"formula": "Ti3AsN", "space_group": "Cmcm", "property": "plasma frequency and Fermi velocity", "method": {"name": "r²SCAN", "program": "The DFT code and BoltzTraP2 26.3.1", "known_error": "In our tests on 28 metals, its plasma frequencies missed the measured ones by 13% in the median and were mostly too high, most of all in the magnets Fe and FeSn, at 1.7 and 2.6 times the measured."}, "notes": ["BoltzTraP2 interpolated the bands from 714 irreducible k-points. The sums over the Fermi surface are at 300 K, without spin–orbit coupling. The plasma frequency is Drude's, unscreened. All electrons are taken to have one mean free path λ, which isn't calculated. Correlations that make electrons heavier are left out."], "structure": {"cell": {"a": 3.248, "b": 10.305, "c": 7.915}, "sites": [["Ti", "4c", 0, 0.0533, 0.25], ["Ti", "8f", 0, 0.3706, 0.0517], ["As", "4c", 0, 0.745, 0.25], ["N", "4a", 0, 0, 0]], "relaxed_in": "r²SCAN", "starting_structure": "a calculated one, made by putting other elements into a structure from the Materials Project or the Crystallography Open Database and relaxing it with the learned potential PET-OMat"}, "values": {"plasma_frequency_eV": 2.77, "rms_fermi_velocity_1e5_m_per_s": 2.97, "resistivity_times_mean_free_path_1e-16_ohm_m2": 20.8, "lowest_plasma_frequency_eV": 2.18, "highest_plasma_frequency_eV": 3.18, "resistivity_times_mean_free_path_along_best_axis_1e-16_ohm_m2": 16.4, "resistivity_times_mean_free_path_along_worst_axis_1e-16_ohm_m2": 33.0}, "ground_state": {"method": "r²SCAN", "program": "dft", "energy_above_hull_meV_per_atom": 0, "magnetic_order": "none"}, "notes_on_the_results": {"notes": ["The plasma frequency is 3.18 eV along c, 2.86 along a and 2.18 along b, with a root mean square of 2.77. On their own k-mesh, these sums have 0.44 states per eV and atom at the Fermi level.", "The resistivity times λ is 16.4 × 10⁻¹⁶ Ω m² along a, 18.9 along c and 33.0 along b, with a harmonic mean of 20.8."]}, "run_times": {"this_property": ["r²SCAN single point with band energies, 5 runs (10 atoms, 400 k-points): from 9 s (bands at 114 k-points) to 18 s (bands at 714 k-points) on 16 vCPUs (AMD EPYC), summing to 68 s.", "BoltzTraP2, band interpolation and Boltzmann transport, 3 runs (10 atoms, 7 bands): from 4 s (114 irreducible k-points) to 6 s (714 irreducible k-points) on 4 vCPUs (AMD EPYC), summing to 14 s.", "Together these used 19 vCPU-minutes."]}}